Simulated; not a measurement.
{"formula": "CsRbMoO4", "space_group": "P2_1/m", "property": "relaxed structure and formation energy", "method": {"name": "r²SCAN", "program": "dft", "known_error": "On oxides and halides in our tests, it missed measured formation enthalpies by 0.07 eV per atom and volumes by 1% on average. Its competing phases and elements may have used any of our builds. Put on one zero, their energies agreed within 0.13 meV per atom in nine of ten, but about one magnetic run in fifty ended in another state."}, "notes": ["A learned potential took the relaxation's first steps, and DFT finished it. No distortion of lower symmetry was looked for, except any that an order of spins or orbitals brings, so the crystal may be unstable against one.", "The hull is built from a list of measured and predicted phases of these elements, in the same method. Most of those were relaxed by a learned potential and then loosely by DFT, which in a few left the potential's cell as it was.", "In our tests the cohesive energies of 22 transition metals missed by 0.4 eV per atom on average, and a compound carries its elements' errors in proportion.", "A label such as O1 counts that element's sites, in the structure's order.", "The formation energy is relative to bcc Cs, bcc Rb, bcc Mo and O₂ molecules.", "Our list of phases has no other structure of this formula, so none was compared.", "In a wide-gap oxide of Ti, V, Nb, Ta, Mo or W, the gap in r²SCAN is typically 0 to 15% below the measured edge of absorption, by our tests."], "structure": {"cell": {"a": 5.749, "b": 6.367, "c": 8.507, "beta": 104.69}, "sites": [["Cs", "2e", 0.1525, 0.25, 0.1163], ["Rb", "2e", 0.7919, 0.25, 0.4697], ["Mo", "2e", 0.4068, 0.25, 0.7392], ["O", "2e", 0.3105, 0.25, 0.5219], ["O", "2e", 0.725, 0.25, 0.7944], ["O", "4f", 0.2925, 0.0216, 0.8102]], "relaxed_in": "r²SCAN", "before_relaxation": {"source": "a calculated one from the Alexandria database", "space_group": "P2_1/m", "cell": {"a": 5.871, "b": 6.563, "c": 8.65, "beta": 104.39}, "sites": [["Cs", "2e", 0.1449, 0.25, 0.1142], ["Rb", "2e", 0.7865, 0.25, 0.4698], ["Mo", "2e", 0.396, 0.25, 0.7345], ["O", "2e", 0.3047, 0.25, 0.5178], ["O", "2e", 0.713, 0.25, 0.793], ["O", "4f", 0.2798, 0.025, 0.805]]}}, "values": {"formation_energy_eV_per_atom": -2.256, "energy_above_hull_meV_per_atom": 26, "cohesive_energy_eV_per_atom": 4.89, "band_gap_eV": 5.03, "gap_is_direct": false, "least_direct_gap_eV": 5.04, "density_g_per_cm3": 4.17, "volume_Å3_per_atom": 21.52, "magnetic_order": "none", "dimensions_of_bonding": 3, "is_polar": false, "nearest_neighbours_Å": {"Mo–O": 1.76, "Rb–O": 2.88, "Cs–O": 3.18}, "neighbours": {"Cs": "10 O at 3.18 to 3.54 Å", "Rb": "7 O at 2.88 to 3.24 Å [2 more O at 3.82 Å]", "Mo": "4 O (2 at 1.76, 1 at 1.77 and 1 at 1.79 Å) [MoO₄ tetrahedron]", "O1": "1 Mo at 1.79 Å, 4 Rb (1 at 2.90, 1 at 2.91 and 2 at 3.24 Å) and 1 Cs at 3.34 Å", "O2": "1 Mo at 1.77 Å, 1 Rb at 2.88 Å and 3 Cs (1 at 3.18 and 2 at 3.31 Å)", "O3": "1 Mo at 1.76 Å, 1 Rb at 2.88 Å and 3 Cs (1 at 3.26, 1 at 3.28 and 1 at 3.54 Å)"}, "shortest_distances_of_other_pairs_Å": {"Rb–Mo": 3.57, "Cs–Mo": 3.85, "Cs–Cs": 3.92, "Rb–Rb": 3.94}, "lowest_mixture_of_other_formulas": [{"formula": "Cs2MoO4", "space_group": "Pnma", "share_of_atoms": 0.5, "formation_energy_eV_per_atom": -2.291, "structure_is_from": "the Materials Project"}, {"formula": "Rb2MoO4", "space_group": "C2/m", "share_of_atoms": 0.5, "formation_energy_eV_per_atom": -2.275, "structure_is_from": "the Materials Project"}], "energy_above_that_mixture_meV_per_atom": 26}, "notes_on_the_results": {"notes": ["No moments survive from a start with parallel spins.", "The band gap is indirect, from the zone-boundary point k = (0.5, 0, −0.5) to the zone-boundary point k = (0.5, 0, 0). The least direct gap lies at the zone-boundary point k = (0.5, 0, 0). Here k is in the reciprocal axes of the conventional cell."]}, "run_times": {"relaxation_and_ground_state": ["The learned potential PET-MAD, first guess at the structure, which DFT may not use (14 atoms): 14 s on 4 vCPUs (AMD EPYC).", "r²SCAN single point (14 atoms, 30 k-points, spin-polarised): 19 s on 4 vCPUs (Intel Xeon).", "r²SCAN single point (14 atoms, 144 k-points): 12 s on 16 vCPUs (Intel Xeon).", "r²SCAN relaxation (14 atoms, 30 k-points, 5 steps): 21 s on 4 vCPUs (Intel Xeon).", "r²SCAN single point with band energies (14 atoms, 30 k-points, bands at 100 k-points): 13 s on 16 vCPUs (Intel Xeon).", "r²SCAN single point with band energies (14 atoms, 30 k-points, bands at 25 k-points): 16 s on 4 vCPUs (Intel Xeon).", "Together these used 11 vCPU-minutes."]}}